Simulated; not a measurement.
{"formula": "Ca2Zn2Sn3", "space_group": "Cmcm", "property": "orbital make-up of the electronic states", "method": {"name": "r²SCAN, with Löwdin's projections of the states", "program": "our DFT code", "known_error": "In our tests on 61 crystals, our DFT code and VASP agreed within 0.05 eV on a centre and 1 point on a share nine times in ten, but another choice of orbitals often changes a share by 10 to 60% of itself, and typically moves a centre by 0.1 eV, or by 0.3 for an early metal's d and 0.7 for a metal's p."}, "notes": ["Our DFT code projects the states on free atoms' orbitals, made orthogonal by Löwdin's method, and our own script averages over energy, so counts and shares are approximate.", "A shell's centre is the mean energy of the middle 80% of its filled states, over all its element's atoms, and its marks are the means around their 10% and 90% points. Its count includes its share of the bonds, so a formally empty shell has one too.", "In our tests against measurement (in arXiv:1505.05245 and arXiv:2007.11150), r²SCAN put the d states of Zn and Cd 1.6 to 3.2 eV too high.", "Energies are from the Fermi level, and states are counted down to −17 eV. A shell may have gaps between its marks, so its centre is a mean and needn't be a level. Weight in a distant band can pull a mark far out, and the centre too.", "Densities of states are of both spins, and are converged to about 5%, except beside narrow peaks and in dips. Those at the Fermi level are averaged over about 0.1 eV, so beside a steep edge they take in its tail.", "The rest of the states lies in shells that aren't named, such as most elements' outer s, or in no orbital, as between the atoms. Most metals' empty p shells aren't projected on, so their neighbours' counts and shares take in part of that weight.", "The empty d shell of Ca is projected on for the shares, and not for the counts.", "The d shell of Ca is wide enough to take in part of the neighbours' states, so its weight at the Fermi level can be too high.", "These states are calculated without spin–orbit coupling, which would split Sn 5p.", "The remaining notes are on the crystal's structure and ground state.", "r²SCAN puts grey tin, the reference for Sn, about 0.1 eV per atom too far below white tin, the metal (against the real difference in Mehl et al., arXiv:2010.07168). So a metal's formation energy can be about 0.1 eV too high for each Sn atom, as our fit to measured intermetallics also finds, with a wide scatter. That changes its energy above the hull only where elemental Sn is a competing phase."], "structure": {"cell": {"a": 4.82, "b": 20.297, "c": 7.121}, "sites": [["Ca", "4c", 0, 0.0427, 0.25], ["Ca", "4c", 0, 0.8435, 0.25], ["Zn", "8f", 0, 0.3043, 0.5632], ["Sn", "4c", 0, 0.2223, 0.25], ["Sn", "8f", 0, 0.4313, 0.0513]], "relaxed_in": "r²SCAN", "starting_structure": "a guess, made by putting other elements into a known structure and scaling its cell"}, "values": {"filled_shells": {"Zn 3d": {"electrons_per_atom": 10.0, "centre_eV": -8.03, "lower_mark_eV": -8.3, "upper_mark_eV": -7.7}, "Sn 5s": {"electrons_per_atom": 1.6, "centre_eV": -7.81, "lower_mark_eV": -9.9, "upper_mark_eV": -3.4}, "Sn 5p": {"electrons_per_atom": 3.7, "centre_eV": -2.82, "lower_mark_eV": -6.5, "upper_mark_eV": -0.9}}, "states_at_the_fermi_level_per_eV_per_atom": 0.26, "mean_states_per_eV_per_atom_in_ranges_from_the_fermi_level": {"−1.5 to 0 eV": 0.3, "−0.3 to 0 eV": 0.23, "0 to 0.3 eV": 0.35, "0 to 1.5 eV": 0.42}, "shares_at_the_fermi_level_percent": {"Sn 5p": 45, "Ca 3d": 27, "Sn 5s": 6, "Zn 3d": 1, "the rest": 22}, "states_at_the_fermi_level_per_eV_per_atom_of_its_element": {"Ca 3d": 0.25, "Zn 3d": 0.008, "Sn 5s": 0.035, "Sn 5p": 0.28}}, "ground_state": {"method": "r²SCAN", "program": "our DFT code", "energy_above_hull_meV_per_atom": 81, "magnetic_order": "none"}, "notes_on_the_results": {"notes": ["Within 1.5 eV of the Fermi level the density of states, per eV and atom and averaged over about 0.1 eV, is highest (0.53) at the lower end of that range. Within 1.5 eV of the Fermi level it is lowest (0.20) at −0.30 eV."]}, "run_times": {"this_property": ["Our DFT code, r²SCAN single point with density of states, 2 runs (14 atoms, 320 k-points, 1,764-point k-mesh for the density of states): 42 to 62 s each on 16 vCPUs (AMD EPYC).", "Of these, the runs added for the analysis of the shells (methods run: r²SCAN) used 11 vCPU-minutes.", "Of these, the runs added for the analysis of the Fermi level (methods run: r²SCAN) used 17 vCPU-minutes.", "A calculation may also rest on runs that weren't added for it."]}}